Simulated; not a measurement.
{"fragment": "O2", "formula": "O2", "face": "TaSi₂(10-12)", "about": "Part of a network of reactions for the thermal atomic layer deposition of TaSi2 on itself. The slab was cut from the crystal at rev-vdW-DF2's lattice (a = 4.800, c = 6.586 Å), and is 7.6 Å thick, with its lowest 52% of atoms held and Si outermost. In rev-vdW-DF2 it had the lowest surface energy of 24 endings of 6 low-index faces that aren't polar, each in its smallest cell, at chemical potentials midway between those of the film's equilibria with its two neighbouring solids. In rev-vdW-DF2's tests of this slab with Cl, CO and an adatom, a finer k-mesh than the energies' moved an energy of adsorption by up to 0.009 eV (0.6%), a wider cell (where the site was the same) by 0.01 eV (0.7%), and more held layers by 0.06 eV (3.8%), where the percentages are of those energies' mean size.", "method": "Plane-wave PAW DFT. rev-vdW-DF2 made the structures and vibrations, from starts that learned potentials proposed, and r²SCAN+rVV10, optB88-vdW and RPBE are single points on those structures. optB88-vdW is close kin to rev-vdW-DF2, so their agreement shows little, and RPBE has no dispersion, so it binds large fragments too weakly. A star marks what is adsorbed. Each fragment is alone in its cell on a clean face, where a film that grows is crowded and rough. Energies are electronic, with no zero-point energy unless they say so. The slab is Ta27Si60, with its lowest 45 atoms held, in a cell of 1.53 nm² by 22.5 Å, with a dipole correction. Its k-mesh is 2×2 shifted for structures and 3×3 shifted for energies, which are extrapolated from a Gaussian smearing of 0.2 eV. Each energy had a search for lower electronic states. rev-vdW-DF2's also tested for a magnet, and the other methods have spin only where it found one. Free molecules and solids were relaxed in rev-vdW-DF2 too, in cells and meshes of their own, and each method has one cutoff for them and the slab. Atoms count as bonded within 1.22 times the sum of their covalent radii plus 0.1 Å, and hollows of different stacking aren't told apart. Wavenumbers are with the slab held still, so by the reduced mass the stretch of a bond to one of its atoms is too low, by up to about half where that atom is much the lighter.", "search": "The learned potential PET-MAD relaxed 40 starts, which were made by bringing the free molecule down onto the face, and as that could put its centre on the slab, 24 more that were docked. It then tried 16 changes to the lowest. Another learned potential relaxed 48 more starts. DFT relaxed 3 of the proposed structures.", "known_errors": ["Against 9 binding energies of H, O and small molecules on Ru, Rh and Ir, derived from measurements, the mean absolute error was 0.33 eV (29% of the mean size) in rev-vdW-DF2, 0.49 (43%) in r²SCAN+rVV10, 0.33 (29%) in optB88-vdW and 0.29 (25%) in RPBE. In rev-vdW-DF2, all of them were too strong. RPBE's error is mostly that of NH₃ and two alkanes, which it binds too weakly or not at all. In rev-vdW-DF2, 7 differences between them of over 0.2 eV (0.61 on average) were 25% off, and 100% had the right sign. So rev-vdW-DF2 missed our pass mark (0.2 eV and 25%, with differences under 50% off and 85% right in sign). Trends between faces are barely tested. No measured case had a halogen, a precursor or a large ligand, or was on Mo or a compound.", "A random 75 early fragments were searched again, about three times as hard and from another seed. In rev-vdW-DF2 that found a state over 0.1 eV lower (3% of a mean formation energy) in 6 of them, by at most 0.8 eV. The larger ones among them had had about 50 to 65 starts on PET-MAD, where later ones have 112."], "first_starts_that_became_something_else_on_PET-MAD": {"2 O*": 36}, "run_times": ["a search for a fragment's poses with the learned potential PET-MAD (89 atoms): 349 s on 16 vCPUs (AMD EPYC).", "relaxations with a learned potential, and not DFT (89 atoms): 9 s on one shared H100.", "rev-vdW-DF2 relaxation of a slab, 4 runs (87 to 89 atoms): 36 to 1,256 s each on 16 vCPUs (AMD EPYC, Intel Xeon).", "rev-vdW-DF2 single point on a slab, with a search for lower electronic states, 2 runs (87 atoms): 24 to 279 s each on 16 vCPUs (AMD EPYC).", "r²SCAN+rVV10 single point on a slab, with a search for lower electronic states (87 atoms): 109 s on 16 vCPUs (AMD EPYC).", "optB88-vdW single point on a slab, with a search for lower electronic states (87 atoms): 45 s on 16 vCPUs (AMD EPYC).", "RPBE single point on a slab, with a search for lower electronic states (87 atoms): 39 s on 16 vCPUs (AMD EPYC)."]}